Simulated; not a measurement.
{"material": "amorphous SiO₂/largely crystalline HfO₂ with an oxide layer of 75% Tc and 25% Ge", "family": "dipole layers between amorphous silica and largely crystalline hafnia", "design": {"dopant": "Ge", "codopant": "Tc", "share": 75}, "added_cations_1e14_per_cm2": {"Ge": 1.81, "Tc": 5.44}, "method": "Learned potentials made this structure. NEP89 quenched the two films, and PET-MAD relaxed them, and then, with every mass set to 25 u, melted the middle of the stack at 5000 K, held it at 3200 K for 4.5 ps, cooled it to 1400 K in 9 ps and then to 100 K, and relaxed it. r²SCAN at 500 eV (PAW, Γ point, dipole correction) then relaxed it for up to 12 steps, towards 0.12 eV/Å. Atoms tagged 0 stayed where the potentials put them, and those tagged 2 moved as one body. The undoped stacks' and crystalline oxides' values were calculated beforehand in the DFT code, with the same PAW files. A threshold shift is the vacuum step of a blank, which is the same stack with a layer of HfO₂, less this stack's. In trials with Tc alone, no chain of bonds joined the silica to the hafnia in 8 of 11 cells. The shift of such a cell is that of two separate faces with the oxide between them, and not of a bonded gate stack.", "check_against_measurements": "This method missed its check: for six elements, differences between mean shifts were 0.32 V off, where 0.25 was allowed and predicting no change gives 0.44. That supports a large change's direction, and not its size. The other quantities are unchecked. No measured shift was compared for Ge. No measured shift was compared for Tc.", "limits": "There is no silicon channel, gate metal or fixed charge, and the layer was put at the interface by hand. The potentials have no explicit long-range electrostatics. PET-MAD's energies favour large dipoles more than r²SCAN's do, so it probably exaggerates differences between layers. The slab's free faces can set its gap. The melt's height is fixed by an assumed volume for each oxide, which the added thickness mostly repeats.", "note": "This is one small glass. Its step scatters from glass to glass by 0.6 to 1.2 V, depending on the layer, so only the mean of many is a prediction. A state's shares are as the DFT code divides it among the atoms, and another division would give other shares.", "zero_of_the_shifts": "The blank only adds HfO₂ to HfO₂, which should shift nothing, yet its vacuum step lies 0.26 ± 0.05 V from that of the stack with no layer, for an unknown cause. So the zero of these shifts is unsure by about that much, and those from the blank were mostly more negative than the measured ones.", "r2SCAN": {"vacuum_step_hafnia_less_silica_eV": -0.69, "slab_gap_eV": 0.717, "highest_filled_state_shares": {"O": 0.95, "Si": 0.0, "Hf": 0.05, "Tc": 0.0, "Ge": 0.0}, "lowest_empty_state_shares": {"O": 0.49, "Si": 0.0, "Hf": 0.02, "Tc": 0.49, "Ge": 0.0}, "threshold_shift_V": -0.675, "largest_force_left_eV_per_angstrom": 0.545, "dopants": {"Ge": {"effective_coordination_number": 3.99, "oxygen_bond_angstrom": 1.765, "share_of_its_oxygens_on_Si": 0.86, "share_of_its_oxygens_on_Hf": 0.0}, "Tc": {"effective_coordination_number": 3.93, "oxygen_bond_angstrom": 1.723, "share_of_its_oxygens_on_Si": 0.16, "share_of_its_oxygens_on_Hf": 0.4}}, "Si_O_Si_bridges": 42, "oxygens_on_one_Si": 12, "O_O_bonds": 0}, "structure_from_the_learned_potentials": {"cell_angstrom": [10.5, 10.5, 32.0], "elements": "O O O O O Si Si O Si Si Si Si O O O O O O Si O O O Si O Si Si O Si Si O O O O O O Si O O O O Si O O O O Si Si Si O O O Si Si Si O O O O O O O Si O O O Si O O Si Si O O Hf O O O Hf Hf O O O O Hf O O Hf O O Hf O Hf O O O Hf O O O O O Hf Hf O O O O O O O Hf O O O O O O O Hf Hf Hf Hf O O O O O Hf O O Hf Hf O O Hf Hf O O Hf Hf O Hf Hf O O O Tc O Tc O O Ge O O Ge O O O O O O Tc O O O O O Tc O Tc O O O Tc O O O O", "tags": "000111011101001011000011101100111010001100010100101011000010011110001111122112112121112111222211122221122222211211121122211122222212112112111221111111111111111111111111111111111", "positions_angstrom": [[0.65, 7.372, 8.843], [7.923, 1.244, 9.072], [8.606, 9.774, 6.059], [10.371, 5.193, 15.095], [3.084, 0.237, 11.121], [8.056, 6.63, 10.193], [7.054, 9.508, 6.502], [6.882, 6.676, 11.304], [8.129, 2.803, 9.423], [5.64, 5.829, 11.891], [3.577, 5.791, 7.434], [4.517, 10.01, 10.979], [9.646, 9.429, 8.367], [1.666, 3.479, 5.507], [9.003, 7.932, 10.354], [0.365, 2.667, 7.605], [2.886, 10.268, 18.618], [2.636, 3.75, 10.856], [6.63, 6.561, 7.237], [2.725, 1.775, 7.129], [2.504, 6.864, 6.835], [7.392, 6.573, 8.682], [2.057, 2.235, 14.76], [9.849, 8.763, 14.42], [6.89, 3.19, 12.167], [6.426, 0.661, 8.809], [5.423, 0.394, 10.007], [9.49, 4.047, 11.442], [10.016, 9.482, 6.799], [9.395, 3.806, 5.734], [9.511, 2.977, 10.217], [9.016, 5.401, 10.676], [0.536, 4.158, 17.546], [0.58, 0.2, 6.616], [9.17, 3.683, 20.256], [1.262, 1.297, 7.618], [8.175, 3.65, 8.047], [7.003, 2.709, 5.808], [6.909, 3.129, 10.511], [4.153, 8.458, 10.665], [0.353, 3.848, 6.458], [1.536, 0.612, 9.047], [5.041, 6.431, 7.526], [2.198, 0.622, 15.011], [3.737, 4.37, 6.688], [1.644, 2.997, 11.895], [5.783, 1.675, 6.117], [3.136, 2.977, 6.123], [8.43, 3.524, 12.562], [4.432, 2.27, 5.39], [4.774, 0.214, 14.604], [7.929, 3.869, 6.461], [3.131, 5.241, 10.439], [1.55, 0.305, 10.605], [6.676, 9.743, 8.075], [6.801, 7.912, 6.332], [5.627, 1.62, 7.752], [6.175, 0.134, 5.675], [2.463, 2.621, 13.237], [0.434, 5.36, 7.075], [0.163, 8.031, 6.382], [10.279, 8.552, 9.583], [0.662, 9.424, 10.671], [6.03, 4.464, 12.661], [4.768, 6.78, 12.887], [0.928, 6.899, 7.288], [2.892, 5.455, 8.865], [7.207, 5.324, 6.35], [5.961, 0.382, 13.495], [2.502, 7.477, 16.82], [4.728, 5.378, 10.632], [0.997, 1.606, 11.371], [10.373, 2.072, 21.045], [1.504, 0.172, 24.597], [10.248, 8.278, 26.607], [3.386, 4.104, 22.583], [6.616, 2.336, 21.158], [3.251, 1.589, 25.08], [7.075, 0.321, 18.553], [8.026, 6.297, 20.652], [6.753, 0.219, 26.552], [6.74, 1.369, 22.9], [10.249, 6.838, 25.084], [1.608, 1.226, 20.647], [6.644, 9.317, 22.561], [8.431, 10.401, 22.587], [5.0, 7.952, 24.793], [10.101, 9.426, 22.67], [1.315, 8.545, 22.445], [9.878, 1.541, 22.845], [5.001, 9.425, 26.182], [8.512, 5.424, 24.598], [3.25, 0.22, 26.553], [8.497, 7.95, 24.796], [1.086, 9.576, 18.848], [9.369, 0.367, 16.135], [10.389, 6.104, 19.297], [6.747, 8.278, 26.61], [5.0, 2.703, 24.79], [6.752, 5.468, 26.552], [5.001, 4.175, 26.181], [1.684, 5.339, 22.44], [4.749, 4.693, 17.663], [10.253, 5.469, 26.557], [3.251, 5.47, 26.555], [3.251, 8.28, 26.608], [8.512, 0.172, 24.598], [1.503, 5.422, 24.598], [10.253, 0.218, 26.555], [3.662, 5.651, 19.453], [6.717, 7.574, 18.778], [8.501, 2.701, 24.795], [3.558, 1.458, 22.92], [8.33, 1.147, 20.812], [8.21, 9.134, 20.634], [1.5, 7.95, 24.797], [3.456, 7.095, 18.065], [4.731, 10.43, 18.975], [3.249, 6.84, 25.082], [6.748, 6.839, 25.084], [1.501, 9.425, 26.183], [5.049, 6.342, 20.69], [0.317, 6.785, 22.813], [1.144, 8.636, 20.476], [5.005, 0.176, 24.597], [10.253, 3.028, 26.605], [8.501, 9.424, 26.182], [6.749, 3.029, 26.606], [1.504, 2.701, 24.793], [1.503, 4.174, 26.182], [6.532, 7.788, 21.142], [3.253, 3.028, 26.607], [3.754, 3.665, 19.834], [4.963, 5.387, 22.555], [6.75, 1.591, 25.082], [1.093, 3.535, 21.641], [7.31, 10.254, 14.137], [8.504, 4.174, 26.182], [4.761, 10.347, 22.494], [2.164, 5.935, 20.598], [2.985, 2.545, 21.32], [10.252, 1.587, 25.081], [5.002, 5.425, 24.596], [0.553, 2.779, 15.114], [4.633, 1.749, 17.783], [5.592, 3.199, 17.743], [2.747, 3.41, 15.709], [8.52, 10.23, 19.252], [6.3, 1.865, 12.907], [9.344, 9.056, 18.309], [3.461, 7.646, 12.094], [6.244, 3.996, 21.96], [6.52, 3.108, 16.358], [3.268, 9.772, 14.614], [3.249, 8.463, 15.747], [4.92, 1.267, 20.7], [2.429, 6.4, 11.392], [8.146, 5.223, 18.072], [0.439, 4.067, 12.136], [7.734, 8.442, 16.302], [9.114, 10.264, 14.576], [3.186, 9.285, 22.56], [5.276, 9.376, 17.28], [5.673, 6.72, 16.245], [2.786, 8.887, 13.145], [1.212, 8.263, 17.37], [8.943, 5.314, 19.553], [6.652, 3.098, 19.131], [1.074, 4.454, 15.987], [9.854, 0.797, 13.484], [6.457, 6.765, 22.87], [3.211, 6.635, 23.001], [6.346, 7.973, 17.127], [5.428, 9.94, 12.31], [5.16, 9.188, 20.462], [2.138, 5.997, 16.141], [10.116, 0.667, 19.208]]}, "structure_after_r2SCAN": {"cell_angstrom": [10.5, 10.5, 32.0], "elements": "O O O O O Si Si O Si Si Si Si O O O O O O Si O O O Si O Si Si O Si Si O O O O O O Si O O O O Si O O O O Si Si Si O O O Si Si Si O O O O O O O Si O O O Si O O Si Si O O Hf O O O Hf Hf O O O O Hf O O Hf O O Hf O Hf O O O Hf O O O O O Hf Hf O O O O O O O Hf O O O O O O O Hf Hf Hf Hf O O O O O Hf O O Hf Hf O O Hf Hf O O Hf Hf O Hf Hf O O O Tc O Tc O O Ge O O Ge O O O O O O Tc O O O O O Tc O Tc O O O Tc O O O O", "tags": "000111011101001011000011101100111010001100010100101011000010011110001111122112112121112111222211122221122222211211121122211122222212112112111221111111111111111111111111111111111", "positions_angstrom": [[0.65, 7.372, 8.843], [7.923, 1.244, 9.072], [8.606, 9.774, 6.059], [10.268, 4.96, 15.998], [3.081, 0.247, 11.128], [8.052, 6.638, 10.188], [7.054, 9.508, 6.502], [6.877, 6.67, 11.296], [8.124, 2.806, 9.422], [5.628, 5.844, 11.893], [3.577, 5.791, 7.434], [4.514, 10.019, 10.979], [9.646, 9.429, 8.367], [1.666, 3.479, 5.507], [8.993, 7.943, 10.35], [0.365, 2.667, 7.605], [3.532, 10.362, 18.52], [2.605, 3.759, 10.845], [6.63, 6.561, 7.237], [2.725, 1.775, 7.129], [2.504, 6.864, 6.835], [7.392, 6.573, 8.682], [2.141, 2.269, 14.771], [10.011, 9.095, 14.205], [6.881, 3.22, 12.157], [6.426, 0.661, 8.809], [5.417, 0.4, 10.003], [9.482, 4.07, 11.432], [10.016, 9.482, 6.799], [9.395, 3.806, 5.734], [9.501, 2.983, 10.223], [9.023, 5.416, 10.651], [1.359, 3.962, 17.904], [0.58, 0.2, 6.616], [9.37, 3.463, 20.429], [1.262, 1.297, 7.618], [8.175, 3.65, 8.047], [7.003, 2.709, 5.808], [6.902, 3.145, 10.501], [4.141, 8.47, 10.672], [0.353, 3.848, 6.458], [1.536, 0.612, 9.047], [5.041, 6.431, 7.526], [2.21, 0.645, 14.999], [3.737, 4.37, 6.688], [1.624, 3.006, 11.895], [5.783, 1.675, 6.117], [3.136, 2.977, 6.123], [8.409, 3.582, 12.549], [4.432, 2.27, 5.39], [4.765, 0.282, 14.569], [7.929, 3.869, 6.461], [3.113, 5.249, 10.441], [1.546, 0.307, 10.606], [6.676, 9.743, 8.075], [6.801, 7.912, 6.332], [5.627, 1.62, 7.752], [6.175, 0.134, 5.675], [2.457, 2.66, 13.234], [0.434, 5.36, 7.075], [0.163, 8.031, 6.382], [10.278, 8.551, 9.582], [0.663, 9.424, 10.665], [6.002, 4.474, 12.659], [4.766, 6.807, 12.882], [0.928, 6.899, 7.288], [2.892, 5.455, 8.865], [7.207, 5.324, 6.35], [5.962, 0.409, 13.477], [2.736, 7.498, 16.868], [4.708, 5.385, 10.645], [0.989, 1.599, 11.391], [10.772, 1.88, 20.986], [1.938, 0.021, 24.512], [10.682, 8.126, 26.522], [3.765, 3.955, 22.488], [7.182, 2.244, 21.092], [3.685, 1.438, 24.996], [7.566, 0.109, 18.476], [8.391, 6.175, 20.675], [7.186, 0.068, 26.467], [7.208, 1.239, 22.814], [10.683, 6.686, 24.999], [2.025, 1.008, 20.513], [7.119, 9.17, 22.436], [8.883, 10.224, 22.514], [5.434, 7.801, 24.709], [10.589, 9.322, 22.484], [1.846, 8.431, 22.517], [10.341, 1.414, 22.778], [5.434, 9.274, 26.097], [8.945, 5.273, 24.513], [3.684, 0.069, 26.468], [8.931, 7.799, 24.711], [1.834, 9.702, 19.106], [9.369, 0.417, 16.173], [10.796, 5.794, 19.498], [7.18, 8.127, 26.525], [5.434, 2.552, 24.705], [7.186, 5.317, 26.468], [5.435, 4.024, 26.096], [2.071, 5.198, 22.33], [5.301, 4.555, 17.575], [10.687, 5.318, 26.472], [3.685, 5.319, 26.47], [3.685, 8.129, 26.523], [8.946, 0.021, 24.513], [1.937, 5.271, 24.513], [10.687, 0.067, 26.47], [4.086, 5.488, 19.332], [7.065, 7.337, 18.579], [8.935, 2.55, 24.71], [4.001, 1.333, 22.781], [8.808, 0.891, 20.725], [8.7, 8.88, 20.487], [1.934, 7.799, 24.712], [3.801, 6.929, 17.929], [5.371, 10.399, 18.899], [3.683, 6.689, 24.998], [7.182, 6.688, 24.999], [1.935, 9.274, 26.098], [5.434, 6.208, 20.606], [0.754, 6.668, 22.736], [1.9, 8.508, 20.54], [5.439, 0.025, 24.512], [10.686, 2.877, 26.52], [8.935, 9.273, 26.098], [7.183, 2.878, 26.521], [1.937, 2.55, 24.708], [1.937, 4.023, 26.097], [6.884, 7.63, 21.06], [3.687, 2.877, 26.522], [4.181, 3.512, 19.713], [5.341, 5.247, 22.478], [7.184, 1.44, 24.997], [1.491, 3.366, 21.476], [7.309, 10.284, 14.156], [8.938, 4.023, 26.097], [5.253, 10.258, 22.413], [2.612, 5.744, 20.492], [3.419, 2.428, 21.201], [10.686, 1.436, 24.996], [5.436, 5.274, 24.511], [0.688, 2.878, 15.241], [5.252, 1.656, 17.522], [6.204, 3.097, 17.584], [2.93, 3.369, 15.718], [9.021, 9.904, 19.101], [6.314, 1.884, 12.893], [9.502, 8.717, 18.028], [3.449, 7.659, 12.098], [6.626, 3.881, 21.833], [7.186, 3.09, 16.235], [3.292, 9.791, 14.612], [3.407, 8.468, 15.726], [5.482, 1.192, 20.592], [2.42, 6.41, 11.398], [8.589, 5.028, 18.159], [0.421, 4.072, 12.144], [8.047, 8.251, 16.088], [9.11, 10.46, 14.564], [3.733, 9.152, 22.582], [5.676, 9.248, 17.152], [5.924, 6.606, 16.042], [2.781, 8.893, 13.161], [1.611, 8.395, 17.585], [9.297, 5.103, 19.674], [7.17, 2.906, 19.019], [1.337, 4.42, 16.286], [9.684, 1.196, 13.593], [6.828, 6.637, 22.78], [3.589, 6.505, 22.898], [6.663, 7.804, 16.945], [5.44, 9.949, 12.303], [5.61, 9.094, 20.354], [2.179, 6.065, 16.144], [10.551, 0.373, 19.078]]}, "run_times": ["melt and quench of 2 cells with the learned potential PET-MAD, 64 runs (177 atoms): 2,318 to 9,558 s each on 4 vCPUs (AMD EPYC, Intel Xeon).", "r²SCAN relaxation, 124 runs (177 atoms): 171 to 2,116 s each on 16 vCPUs (AMD EPYC, Intel Xeon).", "HSE06 single point, 3 runs (177 atoms): 938 to 993 s each on 16 vCPUs (AMD EPYC)."]}